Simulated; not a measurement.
{"formula": "Cu2SnS3", "space_group": "Cc", "property": "the electronic and static permittivities, Born charges and optical vibrations at Γ", "method": {"name": "the dielectric response, starting from the crystal as relaxed in r²SCAN0", "program": "our DFT code", "as_run": ["Our DFT code calculated the response to a field and the vibrations at Γ by perturbation theory in r²SCAN0, for the relaxed crystal. The force constants come from a coarser k-mesh than usual, on which soft polar vibrations come out too soft."], "in_general": "Perturbation theory gives the electronic permittivity and, except in most magnets, the Born charges. Where it can't take the ground state's functional, another stands in. Harmonic vibrations give the ions' part. Against measurements, r²SCAN's electronic permittivity was typically 5% off (HSE06's 2%), at worst 31% high or 66% low, and the top frequency 3%. Across 120 crystals, r²SCAN's static permittivity was typically 4% off below 20, and 21% above. Our DFT code gives the electrons' response and force constants. A repeat uses VASP. Our own scripts take slopes where runs give only forces or Berry phases, impose symmetry and sum rules, find the modes, and apply Gonze and Lee's formulas."}, "caution": "Some of these results are doubtful; see the notes after them.", "values": {"electronic_permittivity": null, "static_permittivity": null, "refractive_index": null, "birefringence": null, "lowest_optical_vibration_at_Γ_in_cm⁻¹": null, "highest_vibration_at_Γ_without_the_longitudinal_shift_in_cm⁻¹": null, "highest_vibration_at_Γ_with_the_longitudinal_shift_in_cm⁻¹": null}, "structure": {"cell": {"a": 6.645, "b": 11.526, "c": 6.659, "beta": 109.42}, "sites": [["Cu", "4a", 0, 0.0829, 0], ["Cu", "4a", 0.0128, 0.2482, 0.4994], ["Sn", "4a", 0.0257, 0.408, 0.0182], ["S", "4a", 0.3794, 0.0857, 0.1252], ["S", "4a", 0.3809, 0.256, 0.6333], ["S", "4a", 0.4024, 0.4153, 0.1328]], "relaxed_in": "r²SCAN0", "starting_structure": "a measured one from the Crystallography Open Database"}, "notes_on_the_results": {"notes": ["Our DFT code calculated the response to a field and the vibrations at Γ by perturbation theory in r²SCAN0, for the relaxed crystal. The force constants come from a coarser k-mesh than usual, on which soft polar vibrations come out too soft.", "This tool's values are printed only as calculated, and are too unsure to count as results. The response to a field didn't converge with the k-points of our usual mesh, nor with those of a finer one.", "Electronic permittivity ε∞, with the ions held: 7.02 along b, and from 6.88 to 6.98 in the plane of a and c, with a mean of 6.96. Well below the gap and above the vibrations, the mean gives a refractive index of 2.638, and the birefringence is 0.026.", "Born charges in e, as means over directions: Cu1 +0.85, Cu2 +0.85, Sn +3.26, S1 −1.92 (principal values −3.12, −1.54 and −1.10), S2 −1.48 (principal values −1.87, −1.37 and −1.21), S3 −1.56 (principal values −1.98, −1.39 and −1.30).", "Static permittivity, with the ions free and the cell held: 9.27 along b, and from 8.87 to 10.1 in the plane of a and c, with a mean of 9.42. Of the 2.45 that the ions add to the mean, 0.51 comes from the vibration at 236 cm⁻¹ (kinetic energy 73% S and 23% Cu), 0.33 from that at 248 cm⁻¹ (79% S and 16% Cu) and 0.24 from that at 220 cm⁻¹ (86% S). The lowest vibration that adds 0.1 or more is at 79 cm⁻¹ (59% Cu, 27% Sn and 13% S), and adds 0.12. The polar vibrations' mean frequency, weighted by what each adds and taken over inverse squares, is 193 cm⁻¹. That leaves out those under 79 cm⁻¹, which together add only 0.09.", "Optical vibrations at Γ, without the longitudinal shift, run from 57 to 387 cm⁻¹, and number 33. The lowest one's kinetic energy is 61% Cu, 21% Sn and 18% S, and the highest one's 79% S and 21% Sn. With the field that a long polar wave brings, the highest frequency in any direction is 400 cm⁻¹."], "on_the_method": {"caveats": ["This tool's values are printed only as calculated, and are too unsure to count as results."]}}, "run_times": {"this_calculation": ["Our DFT code, r²SCAN0 DFPT Γ-point phonons with their ground state (12 atoms, 3×3×3 k-mesh): 43 min on 16 vCPUs (Intel Xeon).", "Our DFT code, r²SCAN0 single point (12 atoms, 36 k-points): 63 s on 16 vCPUs (Intel Xeon).", "Our DFT code, r²SCAN0 DFPT permittivity and Born charges with their ground state, 2 runs (12 atoms): 8.4 min (36 k-points) and 53 min (135 k-points) on 32 vCPUs (Intel Xeon).", "Together these used 44 vCPU-hours."]}}